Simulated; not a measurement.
{"material": "amorphous SiO₂/largely crystalline HfO₂ with an oxide layer of 50% Dy and 50% Gd, at 3.6×10¹⁴ cations/cm²", "family": "thinner and thicker dipole layers between amorphous silica and largely crystalline hafnia", "design": {"dopant": "Dy", "codopant": "Gd", "share": 50, "cations": 4}, "added_cations_1e14_per_cm2": {"Dy": 1.81, "Gd": 1.81}, "method": "Learned potentials made this structure. NEP89 quenched the two films, and PET-MAD relaxed them, and then, with every mass set to 25 u, melted the middle of the stack at 5000 K, held it at 3200 K for 4.5 ps, cooled it to 1400 K in 9 ps and then to 100 K, and relaxed it. r²SCAN in VASP at 420 eV (PAW, Γ point, dipole correction) then relaxed it for up to 12 steps, towards 0.12 eV/Å. Atoms tagged 0 stayed where the potentials put them, and those tagged 2 moved as one body. A threshold shift is the vacuum step of a blank, which is the same stack with a layer of HfO₂, less this stack's. The learned potential is poor for open 4f shells, so it melted Y in place of Dy, and only the DFT relaxation tells the two apart. There Dy is trivalent, with its 4f electrons held in the core, so their levels are left out of the gap. The learned potential is poor for open 4f shells, so it melted Y in place of Gd, and only the DFT relaxation tells the two apart. There Gd is trivalent, with its 4f electrons held in the core, so their levels are left out of the gap. Our DFT code has no PAW file of Eu, Gd or Yb with 4f in the core, so VASP calculated these cells. The undoped ones are our DFT code's. The blank's layer has as many cations as this one. What HSE06 adds to the blank is taken from a blank with eight. No cell was tested for whether bonds still join the silica to the hafnia.", "check_against_measurements": "At this dose the method failed its check. With La, Al and Y, mean shifts from the blank were 0.165 V off, where predicting no shift gives 0.166, though the three came out in the measured order. From the stack with no layer, which wasn't the check's zero, they were 0.05 V off. The measured values were interpolated or scaled from other doses, and the other elements and quantities are unchecked at this one. Measured with Dy alone, in other stacks: about −0.25 V from a 1 nm cap, of which an unknown share reached the interface (Van Elshocht et al., Journal of Vacuum Science and Technology B 27, 209, 2009). Measured with Gd alone, in other stacks: about −0.35 V from a cap of unknown dose, though +0.11 V without the gate's silicon overlayer (Caraveo-Frescas et al., Applied Physics Letters, 2012).", "limits": "There is no silicon channel, gate metal or fixed charge, and the layer was put at the interface by hand. The potentials have no explicit long-range electrostatics. PET-MAD's energies favour large dipoles more than r²SCAN's do, so it probably exaggerates differences between layers. The slab's free faces can set its gap. The melt's height is fixed by an assumed volume for each oxide, which the added thickness mostly repeats.", "note": "This is one small glass. Its step scatters from glass to glass by 0.6 to 1.2 V, depending on the layer, so only the mean of many is a prediction. A state's shares are of its weight inside VASP's PAW spheres, and another division would give other shares.", "caution": "Some of these results are doubtful; see the notes after them.", "zero_of_the_shifts": "The blank only adds HfO₂ to HfO₂, which should shift nothing, yet its vacuum step lies 0.21 ± 0.05 V from that of the stack with no layer, for an unknown cause. So the zero of these shifts is unsure by about that much, and those from the blank were mostly more negative than the measured ones.", "threshold_shift_of_all_cells_V": {"mean": -0.305, "standard_error": 0.072, "cells": 127, "mean_from_the_stack_with_no_layer": -0.09}, "r2SCAN": {"vacuum_step_hafnia_less_silica_eV": -0.287, "slab_gap_eV": 3.699, "highest_filled_state_shares": {"O": 0.89, "Si": 0.0, "Hf": 0.11, "Dy": 0.0, "Gd": 0.0}, "lowest_empty_state_shares": {"O": 0.14, "Si": 0.0, "Hf": 0.74, "Dy": 0.03, "Gd": 0.08}, "threshold_shift_V": -0.635, "largest_force_left_eV_per_angstrom": 0.191, "dopants": {"Dy": {"effective_coordination_number": 5.17, "oxygen_bond_angstrom": 2.239, "share_of_its_oxygens_on_Si": 0.62, "share_of_its_oxygens_on_Hf": 0.5}, "Gd": {"effective_coordination_number": 4.37, "oxygen_bond_angstrom": 2.244, "share_of_its_oxygens_on_Si": 0.56, "share_of_its_oxygens_on_Hf": 0.67}}, "Si_O_Si_bridges": 41, "oxygens_on_one_Si": 14, "O_O_bonds": 0}, "structure_from_the_learned_potentials": {"cell_angstrom": [10.5, 10.5, 28.0], "elements": "O O Si Si Si O O O Si O O Si O O Si O Si O Si Si O O O O O Si O Si O O O O Si O Si Si O O Si O O O O Si O O O O O O Si O O Si O O O O O O Si O Si O Si Si O O O Si Si O O O O O O O Hf O O Hf O Hf O Hf Hf O Hf O Hf Hf O O Hf O O O Hf O O O O O O Hf O O Hf O O Hf O O Hf O Hf O Hf O Hf Hf Hf O Hf O Hf O O O Hf O O O O O O O O O Hf O O Hf O O Dy O Gd O O O Gd Dy", "tags": "1110001110011001101110100001111000000010001001111010111100111110101110002211112111212211122112112221222112211121111121111221221112121211221111121111111111", "positions_angstrom": [[5.082, 8.412, 10.209], [8.391, 1.671, 10.944], [0.616, 6.634, 11.132], [5.177, 0.056, 6.928], [10.236, 8.836, 7.314], [8.065, 0.122, 8.627], [2.347, 3.405, 13.11], [8.959, 9.707, 10.974], [6.315, 3.865, 11.718], [1.141, 4.42, 7.707], [4.697, 5.555, 5.747], [2.369, 1.87, 12.557], [6.903, 2.712, 12.759], [2.021, 5.082, 5.343], [1.091, 3.98, 6.141], [0.959, 0.204, 10.383], [6.274, 6.92, 15.927], [6.965, 6.523, 6.891], [7.93, 0.264, 10.262], [4.766, 4.609, 9.517], [1.185, 6.242, 9.641], [5.476, 10.496, 8.491], [8.086, 6.736, 9.309], [4.266, 1.364, 6.529], [8.49, 2.088, 6.898], [3.159, 6.142, 5.873], [2.283, 10.496, 5.557], [5.106, 9.985, 9.956], [1.383, 5.899, 12.334], [2.434, 2.073, 10.902], [5.051, 5.916, 10.387], [9.384, 10.019, 6.518], [2.674, 8.983, 6.071], [4.204, 9.258, 6.648], [2.622, 1.268, 6.541], [8.585, 3.684, 6.554], [8.774, 4.814, 7.735], [2.877, 6.382, 7.46], [2.299, 0.869, 9.793], [6.706, 0.15, 6.322], [2.934, 7.616, 5.189], [1.292, 8.655, 6.903], [0.666, 8.249, 11.25], [8.154, 0.487, 7.049], [1.854, 2.555, 5.963], [7.536, 4.688, 11.059], [3.174, 4.521, 9.281], [4.852, 6.876, 16.833], [5.327, 3.405, 10.499], [9.471, 7.399, 7.121], [4.051, 0.894, 14.709], [7.084, 4.106, 5.964], [6.967, 7.176, 11.623], [8.395, 1.905, 12.578], [6.397, 0.034, 10.801], [4.385, 7.219, 12.545], [10.009, 3.853, 5.708], [5.543, 4.683, 8.111], [6.437, 7.995, 14.811], [9.555, 6.208, 11.394], [8.028, 6.226, 10.845], [5.52, 4.596, 12.938], [10.467, 9.454, 10.432], [2.164, 1.002, 8.101], [5.347, 7.239, 11.291], [2.068, 5.464, 8.524], [9.477, 2.969, 13.038], [3.595, 10.479, 10.18], [3.759, 1.107, 13.121], [8.352, 6.4, 7.753], [6.032, 5.204, 6.637], [10.206, 9.215, 8.894], [9.368, 3.477, 21.166], [1.862, 10.337, 20.547], [9.994, 1.899, 19.205], [4.449, 9.937, 15.32], [9.897, 6.752, 17.329], [9.784, 3.543, 17.263], [3.305, 8.738, 20.996], [6.834, 5.427, 15.585], [2.431, 10.473, 17.609], [0.604, 7.066, 15.634], [9.947, 8.821, 22.811], [5.838, 3.819, 19.732], [1.893, 1.742, 22.472], [3.074, 1.701, 20.809], [8.517, 5.034, 16.89], [5.024, 5.888, 19.853], [6.09, 3.622, 14.754], [4.122, 3.519, 20.962], [8.68, 1.558, 20.962], [0.694, 0.231, 18.861], [2.056, 6.973, 17.135], [6.804, 4.893, 21.707], [6.016, 0.114, 19.771], [0.065, 8.838, 18.505], [9.759, 7.171, 20.925], [7.206, 7.884, 22.737], [5.93, 6.757, 21.786], [9.834, 8.686, 15.481], [9.873, 10.312, 20.671], [1.498, 3.693, 20.673], [1.974, 8.789, 22.626], [6.77, 2.389, 20.728], [7.661, 9.024, 19.076], [0.619, 7.064, 22.386], [1.716, 6.953, 20.687], [2.039, 1.954, 19.024], [6.018, 7.562, 18.828], [7.611, 3.106, 16.087], [1.886, 5.168, 22.695], [3.392, 2.04, 17.516], [7.465, 4.658, 18.7], [7.367, 7.242, 17.172], [8.854, 8.801, 17.321], [7.522, 1.171, 18.791], [8.713, 5.381, 20.927], [4.356, 4.444, 15.261], [0.746, 3.653, 18.72], [2.849, 1.498, 15.589], [0.927, 6.94, 18.852], [3.016, 5.314, 20.987], [0.505, 3.526, 22.367], [2.933, 8.265, 19.052], [8.376, 8.68, 21.332], [9.889, 1.56, 22.654], [3.379, 8.834, 17.044], [10.21, 5.28, 19.353], [4.644, 1.514, 19.062], [7.372, 10.474, 21.33], [3.245, 5.151, 16.861], [9.909, 5.351, 22.707], [7.855, 10.387, 16.483], [5.39, 8.529, 20.549], [7.411, 6.966, 20.317], [5.204, 9.297, 18.091], [3.935, 6.904, 22.047], [4.301, 0.161, 21.234], [1.989, 8.711, 15.397], [10.282, 0.575, 16.996], [8.6, 1.729, 17.306], [2.327, 5.258, 18.905], [4.526, 3.777, 17.867], [0.681, 10.41, 22.26], [9.745, 5.542, 15.138], [5.464, 1.698, 15.019], [0.383, 4.342, 13.689], [8.241, 0.618, 13.516], [0.799, 10.46, 15.062], [2.007, 3.551, 17.051], [1.186, 0.994, 13.221], [2.023, 5.626, 15.031], [6.737, 10.113, 14.694], [3.442, 5.426, 13.307]]}, "structure_after_r2SCAN": {"cell_angstrom": [10.5, 10.5, 28.0], "elements": "O O Si Si Si O O O Si O O Si O O Si O Si O Si Si O O O O O Si O Si O O O O Si O Si Si O O Si O O O O Si O O O O O O Si O O Si O O O O O O Si O Si O Si Si O O O Si Si O O O O O O O Hf O O Hf O Hf O Hf Hf O Hf O Hf Hf O O Hf O O O Hf O O O O O O Hf O O Hf O O Hf O O Hf O Hf O Hf O Hf Hf Hf O Hf O Hf O O O Hf O O O O O O O O O Hf O O Hf O O Dy O Gd O O O Gd Dy", "tags": "1110001110011001101110100001111000000010001001111010111100111110101110002211112111212211122112112221222112211121111121111221221112121211221111121111111111", "positions_angstrom": [[5.261, 8.481, 10.11], [8.551, 1.791, 10.791], [0.624, 6.709, 11.078], [5.177, 0.056, 6.928], [10.236, 8.836, 7.314], [8.065, 0.122, 8.627], [2.613, 3.8, 12.771], [8.994, 9.801, 10.983], [6.383, 3.88, 11.61], [1.141, 4.42, 7.707], [4.697, 5.555, 5.747], [2.484, 2.272, 12.277], [7.042, 2.738, 12.606], [2.021, 5.082, 5.343], [1.091, 3.98, 6.141], [0.999, 0.259, 10.392], [6.326, 7.441, 15.574], [6.965, 6.523, 6.891], [7.985, 0.361, 10.244], [4.762, 4.66, 9.517], [1.2, 6.303, 9.599], [5.476, 10.496, 8.491], [8.055, 6.804, 9.268], [4.266, 1.364, 6.529], [8.49, 2.088, 6.898], [3.159, 6.142, 5.873], [2.283, 10.496, 5.557], [5.155, 10.062, 9.976], [1.389, 6.036, 12.299], [2.497, 2.243, 10.632], [4.986, 5.985, 10.406], [9.384, 10.019, 6.518], [2.674, 8.983, 6.071], [4.204, 9.258, 6.648], [2.622, 1.268, 6.541], [8.585, 3.684, 6.554], [8.774, 4.814, 7.735], [2.877, 6.382, 7.46], [2.337, 0.894, 9.753], [6.706, 0.15, 6.322], [2.934, 7.616, 5.189], [1.292, 8.655, 6.903], [0.7, 8.326, 11.226], [8.154, 0.487, 7.049], [1.854, 2.555, 5.963], [7.557, 4.712, 10.881], [3.177, 4.557, 9.284], [4.89, 7.398, 16.457], [5.34, 3.43, 10.442], [9.471, 7.399, 7.121], [4.023, 1.313, 14.459], [7.084, 4.106, 5.964], [7.029, 7.176, 11.599], [8.652, 2.233, 12.387], [6.441, 0.186, 10.816], [4.506, 7.528, 12.479], [10.009, 3.853, 5.708], [5.543, 4.683, 8.111], [6.509, 8.552, 14.486], [9.579, 6.292, 11.289], [8.067, 6.249, 10.783], [5.618, 4.72, 12.773], [10.491, 9.519, 10.413], [2.164, 1.002, 8.101], [5.443, 7.337, 11.224], [2.068, 5.464, 8.524], [9.542, 3.49, 12.735], [3.625, 10.506, 10.206], [3.785, 1.393, 12.851], [8.352, 6.4, 7.753], [6.032, 5.204, 6.637], [10.206, 9.215, 8.894], [9.382, 4.026, 20.77], [1.877, 10.887, 20.152], [10.03, 2.437, 18.793], [4.416, 10.361, 15.058], [9.915, 7.259, 16.97], [9.847, 4.044, 16.854], [3.319, 9.287, 20.6], [6.894, 5.938, 15.254], [2.456, 11.01, 17.291], [0.614, 7.551, 15.27], [9.961, 9.37, 22.415], [5.891, 4.397, 19.43], [1.907, 2.292, 22.077], [3.088, 2.25, 20.414], [8.593, 5.565, 16.556], [5.043, 6.454, 19.474], [6.083, 4.072, 14.648], [4.136, 4.069, 20.566], [8.694, 2.108, 20.566], [0.735, 0.754, 18.466], [2.055, 7.558, 16.784], [6.818, 5.443, 21.311], [6.008, 0.64, 19.401], [0.076, 9.362, 18.139], [9.773, 7.72, 20.529], [7.22, 8.433, 22.342], [5.944, 7.307, 21.39], [9.68, 9.053, 15.107], [9.888, 10.862, 20.275], [1.512, 4.242, 20.277], [1.988, 9.338, 22.23], [6.803, 2.95, 20.372], [7.659, 9.561, 18.696], [0.634, 7.613, 21.99], [1.731, 7.502, 20.292], [2.056, 2.51, 18.645], [6.015, 8.118, 18.451], [7.639, 3.585, 15.834], [1.9, 5.718, 22.3], [3.427, 2.595, 17.161], [7.541, 5.177, 18.373], [7.39, 7.766, 16.832], [8.851, 9.327, 16.98], [7.56, 1.687, 18.476], [8.727, 5.93, 20.531], [4.389, 4.931, 15.056], [0.773, 4.18, 18.34], [2.849, 2.029, 15.274], [0.916, 7.484, 18.483], [3.031, 5.863, 20.591], [0.519, 4.075, 21.971], [2.971, 8.806, 18.688], [8.39, 9.23, 20.937], [9.903, 2.11, 22.258], [3.345, 9.385, 16.677], [10.23, 5.806, 18.963], [4.641, 2.016, 18.69], [7.387, 11.023, 20.934], [3.268, 5.732, 16.593], [9.924, 5.901, 22.311], [7.839, 10.918, 16.151], [5.404, 9.078, 20.153], [7.422, 7.517, 19.935], [5.204, 9.829, 17.715], [3.949, 7.454, 21.652], [4.315, 0.711, 20.838], [1.842, 9.248, 15.012], [10.244, 1.005, 16.635], [8.639, 2.242, 17.01], [2.336, 5.814, 18.529], [4.559, 4.317, 17.568], [0.695, 10.96, 21.864], [9.847, 5.948, 14.829], [5.422, 2.147, 14.803], [0.602, 4.459, 13.76], [8.789, 0.989, 13.42], [0.434, 10.879, 14.564], [2.042, 4.101, 16.689], [1.155, 1.69, 12.974], [2.113, 6.1, 14.821], [6.822, 10.658, 14.306], [3.51, 5.762, 13.117]]}, "notes_on_the_results": {"known_limit": "Where our DFT code holds a lanthanide's 4f shell in the core, it uses pslibrary's PAW files with an added f projector. That projector was set by agreement with VASP, so a repeat in VASP isn't wholly independent. "}, "run_times": ["melt and quench of 2 cells with the learned potential PET-MAD, 64 runs (154 atoms): 1,922 to 4,210 s each on 4 vCPUs (AMD EPYC, Intel Xeon).", "r²SCAN relaxation in VASP, 128 runs (154 atoms): 624 to 10,352 s each on 16 vCPUs (AMD EPYC, Intel Xeon).", "HSE06 single point in VASP, 4 runs (154 atoms): 999 to 1,909 s each on 16 vCPUs (AMD EPYC, Intel Xeon)."]}